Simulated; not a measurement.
{"formula": "InGeSe3", "space_group": "P-31m", "property": "Seebeck coefficient against doping and temperature", "of": {"carriers": "holes"}, "method": {"name": "Boltzmann equation at a constant relaxation time, on HSE06's bands with spin–orbit coupling, as our own script fitted them to its levels and r²SCAN's", "program": "The DFT code and BoltzTraP2 26.3.1"}, "notes": ["BoltzTraP2 interpolated the bands from 195 k-points that symmetry leaves distinct, and misses further points near the edges by about 2 meV.", "Each mass is that of one parabolic band with as many holes and the same conductivity or Seebeck coefficient.", "The values without an axis are for grains of all orientations side by side.", "While one sign of carrier conducts, the coefficient depends on how the relaxation time changes with energy, and not on its length. The second set of values has scattering in proportion to the density of states, which in doped crystals missed measurements by more, nearly always falling short, and sometimes had the wrong sign.", "The highest power factor is sought among the dopings of 10¹⁷ to 10²¹ per cm³ that give the coefficient the carriers' own sign, and leave the Fermi level within 0.5 eV of the gap.", "Doping only moves the Fermi level in the static crystal's bands, which is crude at 10²¹ per cm³. Phonon drag and polarons are left out, and whether the crystal can be so doped or so heated isn't calculated."], "caution": "Some of these results are doubtful; see the notes after them.", "values": {"net_doping_per_cm3": [1e+18, 1e+19, 1e+20, 1e+21], "seebeck_coefficient_microvolt_per_K": {"300 K": [602, 404, 208, 53], "600 K": [674, 476, 279, 100], "900 K": [717, 520, 322, 136]}, "seebeck_coefficient_with_scattering_by_density_of_states_microvolt_per_K": {"300 K": [580, 382, 186, 32], "600 K": [642, 444, 246, 60], "900 K": [633, 479, 281, 87]}, "seebeck_coefficient_by_axis_microvolt_per_K": {"a": {"300 K": [634, 435, 237, 70], "600 K": [706, 508, 310, 122], "900 K": [745, 548, 350, 157]}, "c": {"300 K": [590, 391, 195, 39], "600 K": [656, 457, 260, 80], "900 K": [696, 498, 301, 114]}}, "conductivity_over_relaxation_time_1e18_per_ohm_m_s": {"300 K": [0.033, 0.33, 3.3, 30], "600 K": [0.031, 0.31, 3.1, 28], "900 K": [0.028, 0.28, 2.8, 24]}, "conductivity_over_relaxation_time_by_axis_1e18_per_ohm_m_s": {"a": {"300 K": [0.014, 0.15, 1.6, 20], "600 K": [0.018, 0.18, 1.8, 20], "900 K": [0.018, 0.18, 1.8, 18]}, "c": {"300 K": [0.071, 0.71, 6.8, 49], "600 K": [0.059, 0.59, 5.7, 43], "900 K": [0.048, 0.48, 4.7, 36]}}, "undoped_seebeck_coefficient_microvolt_per_K": {"900 K": -527}, "undoped_seebeck_coefficient_with_scattering_by_density_of_states_microvolt_per_K": {"900 K": -735}, "undoped_seebeck_coefficient_by_axis_microvolt_per_K": {"a": {"900 K": -633}, "c": {"900 K": -262}}, "undoped_conductivity_over_relaxation_time_1e18_per_ohm_m_s": {"900 K": 0.0017}, "undoped_conductivity_over_relaxation_time_by_axis_1e18_per_ohm_m_s": {"a": {"900 K": 0.0019}, "c": {"900 K": 0.0015}}, "undoped_carriers_of_each_sign_per_cm3": {"900 K": 8700000000000000.0}, "fermi_level_below_the_valence_band_top_eV": {"300 K": [-0.13, -0.07, 0.0, 0.15], "600 K": [-0.3, -0.18, -0.05, 0.13], "900 K": [-0.49, -0.31, -0.12, 0.1]}, "conductivity_mass_in_electron_masses": {"300 K": [0.85, 0.85, 0.85, 0.94], "600 K": [0.9, 0.9, 0.91, 1.0], "900 K": [1.0, 1.0, 1.0, 1.2]}, "seebeck_mass_in_electron_masses": {"300 K": [2.3, 2.3, 2.2, 1.8], "600 K": [2.0, 2.0, 2.0, 1.8], "900 K": [1.9, 1.9, 1.9, 1.8]}, "highest_power_factor_over_relaxation_time_1e10_W_per_m_K2_s": {"300 K": 15, "600 K": 33, "900 K": 47}, "doping_at_that_power_factor_per_cm3": {"300 K": 2e+20, "600 K": 4e+20, "900 K": 6e+20}, "seebeck_coefficient_at_that_power_factor_microvolt_per_K": {"300 K": 159, "600 K": 163, "900 K": 170}, "gap_of_these_bands_eV": 1.38}, "structure": {"cell": {"a": 6.6, "c": 6.79}, "sites": [["In", "2c", "1/3", "2/3", 0], ["Ge", "2e", 0, 0, 0.174], ["Se", "6k", 0.3459, 0, 0.2621]], "relaxed_in": "r²SCAN+rVV10", "starting_structure": "a calculated one, made by putting other elements into a structure from the Materials Project or the Crystallography Open Database and relaxing it with the learned potential PET-OMat"}, "ground_state": {"method": "r²SCAN+rVV10", "program": "dft", "energy_above_hull_meV_per_atom": 0, "magnetic_order": "none"}, "notes_on_the_results": {"notes": ["The bands are r²SCAN's, corrected by a fit to HSE06's own levels at 37 k-points. Near the edges the fit misses a point that is left out of it by about 2 meV, on average.", "The bands have a gap of 1.38 eV, against a gap of 1.05 eV in r²SCAN with spin–orbit coupling.", "Within 0.3 eV of their top, the valence bands have maxima at a point near k = (0.37, 0.24, 0.12) (2 valleys), at A (one valley, 0.13 eV lower) and at a point near k = (0.33, 0.33, 0.07) (2 valleys, 0.22 eV lower). Here k is in the reciprocal axes of the conventional cell. Valleys with a barrier of under 15 meV between them count as one.", "At 900 K and light doping, the undoped crystal's own electrons and holes shrink the second set's values, which then hang on the gap.", "The undoped values hang on the gap, and the coefficient above all on the assumption that electrons and holes have the same relaxation time. At 900 K they hold only for a perfect crystal, since a real one's defects can outnumber so few carriers. At 900 K the coefficient can be tens of μV/K off, since the sums count no state over 18 kT from the Fermi level. At 300 and 600 K the gap is too wide for the sums to give them.", "The remaining notes are on the crystal's structure and ground state.", "At its size, the gap in r²SCAN+rVV10 is typically 20 to 40% too narrow, by our tests, and can be under half the real one."], "on_the_method": {"known_error": "In our only tests with gaps over 1 eV in r²SCAN, on three oxides and TiCoSb, whose gaps reach 2.2 eV, it fell short of all 14 measured coefficients, typically by a third."}}, "run_times": {"this_property": ["r²SCAN single point, 2 runs (10 atoms): 8 s (4×4×4 k-mesh) and 12 s (192 k-points) on 4 vCPUs (Intel Xeon 6975P-C).", "r²SCAN single point with band energies, 2 runs (10 atoms, 4×4×4 k-mesh): 3 s (bands at 55 k-points) and 3 s (bands at 42 k-points) on one H100 GPU.", "r²SCAN single point with band energies (10 atoms, 4×4×4 k-mesh, bands at 26 k-points): 4 s on 16 vCPUs (AMD EPYC).", "r²SCAN single point with band energies (10 atoms, 4×4×4 k-mesh, bands at 42 k-points): 18 s on 4 vCPUs (Intel Xeon Platinum 8259CL).", "r²SCAN+SOC single point with band energies, 6 runs (10 atoms, 4×4×4 k-mesh): from 11 s (bands at 3 k-points) to 33 s (bands at 93 k-points) on 16 vCPUs (AMD EPYC), summing to 1.9 min.", "Gaussian-process model of a hybrid's correction to the bands, 3 runs: 1 s each on 4 vCPUs (AMD EPYC), summing to 3 s.", "HSE06+SOC single point with band energies, 4 runs (10 atoms, 3×3×3 k-mesh, light settings): from 67 s (bands at 6 k-points) to 1.7 min (bands at 9 k-points) on 32 vCPUs (AMD EPYC), summing to 5.8 min.", "BoltzTraP2, band interpolation and Boltzmann transport (10 atoms, 8 bands, 195 irreducible k-points): 8 s on 4 vCPUs (AMD EPYC).", "BoltzTraP2, band interpolation and search for valleys (10 atoms, 8 bands, 195 irreducible k-points): 6 s on 4 vCPUs (AMD EPYC).", "Together these used 3.7 vCPU-hours and 6 s of an H100."]}}